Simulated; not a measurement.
{"formula": "Ba3Sn13", "space_group": "Amm2", "property": "relaxed structure and formation energy", "method": {"name": "r²SCAN", "program": "dft", "known_error": "On alloys and other crystals with few anions or none in our tests, it missed measured formation enthalpies by 0.05 eV per atom and volumes by 1.5% on average. Its competing phases and elements may have used any of our builds. Put on one zero, their energies agreed within 0.13 meV per atom in nine of ten, but about one magnetic run in fifty ended in another state."}, "notes": ["A learned potential took the relaxation's first steps, and DFT finished it. No distortion of lower symmetry was looked for, except any that an order of spins or orbitals brings, so the crystal may be unstable against one.", "The values with spin–orbit coupling rest on a further run, with no atom moved. All the others leave it out.", "The hull is built from a list of measured and predicted phases of these elements, in the same method. Most of those were relaxed by a learned potential and then loosely by DFT, which in a few left the potential's cell as it was.", "The states at the Fermi level are averaged over about 0.1 eV.", "A label such as Ba1 counts that element's sites, in the structure's order.", "The formation energy is relative to bcc Ba and grey Sn.", "Our list of phases has no other structure of this formula, so none was compared.", "r²SCAN puts grey tin, the reference for Sn, about 0.1 eV per atom too far below white tin, the metal (against the real difference in Mehl et al., arXiv:2010.07168). So a metal's formation energy can be about 0.1 eV too high for each Sn atom, as our fit to measured intermetallics also finds, with a wide scatter. That changes its energy above the hull only where elemental Sn is a competing phase."], "values": {"formation_energy_eV_per_atom": -0.283, "energy_above_hull_meV_per_atom": 108, "cohesive_energy_eV_per_atom": 3.31, "band_gap_eV": 0.0, "states_at_fermi_level_per_eV_per_atom": 0.47, "unenhanced_sommerfeld_coefficient_mJ_per_K2_per_mol_of_atoms": 1.12, "density_g_per_cm3": 6.37, "volume_Å3_per_atom": 31.87, "magnetic_order": "none", "formation_energy_with_spin_orbit_eV_per_atom": -0.284, "band_gap_with_spin_orbit_eV": 0.0, "states_at_fermi_level_with_spin_orbit_per_eV_per_atom": 0.47, "dimensions_of_bonding": 3, "is_polar": true, "nearest_neighbours_Å": {"Sn–Sn": 3.01, "Ba–Sn": 3.63}, "neighbours": {"Ba1 and Ba2": "12 Sn at 3.63 to 3.74 Å [more Sn from 4.24 Å]", "Sn1 and Sn5": "6 Sn at 3.02 to 3.33 Å and 4 Ba at 3.66 to 3.72 Å", "Sn2": "6 Sn (2 at 3.10 and 4 at 3.41 Å)", "Sn3": "6 Sn (2 at 3.16 and 4 at 3.20 Å) and 2 Ba at 3.74 Å [2 more Sn at 3.71 Å]", "Sn4": "6 Sn (2 at 3.10, 2 at 3.18 and 2 at 3.29 Å) and 3 Ba (1 at 3.66 and 2 at 3.68 Å)", "Sn6": "7 Sn at 3.01 to 3.36 Å and 2 Ba at 3.63 Å", "Sn7": "7 Sn at 3.10 to 3.41 Å and 3 Ba (1 at 3.67, 1 at 3.69 and 1 at 3.71 Å)"}, "lowest_mixture_of_other_formulas": [{"formula": "BaSn2", "space_group": "P-3m1", "share_of_atoms": 0.562, "formation_energy_eV_per_atom": -0.696, "structure_is_from": "the Materials Project"}, {"formula": "Sn", "share_of_atoms": 0.438}], "energy_above_that_mixture_meV_per_atom": 108}, "structure": {"cell": {"a": 10.964, "b": 7.331, "c": 12.687}, "sites": [["Ba", "2a", 0, 0, 0], ["Ba", "4c", 0.2503, 0, 0.338], ["Sn", "2a", 0, 0, 0.5294], ["Sn", "2b", 0.5, 0, 0.0827], ["Sn", "2b", 0.5, 0, 0.5393], ["Sn", "4c", 0.2512, 0, 0.8095], ["Sn", "4d", 0, 0.2078, 0.7351], ["Sn", "4e", 0.5, 0.2056, 0.7581], ["Sn", "8f", 0.2552, 0.215, 0.5988]], "relaxed_in": "r²SCAN", "before_relaxation": {"source": "a calculated one from the Alexandria database", "space_group": "Amm2", "cell": {"a": 11.256, "b": 7.227, "c": 12.51}, "sites": [["Ba", "2a", 0, 0, 0], ["Ba", "4c", 0.2477, 0, 0.3351], ["Sn", "2a", 0, 0, 0.5261], ["Sn", "2b", 0.5, 0, 0.0746], ["Sn", "2b", 0.5, 0, 0.5367], ["Sn", "4c", 0.2526, 0, 0.8128], ["Sn", "4d", 0, 0.21, 0.7364], ["Sn", "4e", 0.5, 0.2092, 0.7651], ["Sn", "8f", 0.2551, 0.2178, 0.5957]]}}, "notes_on_the_results": {"notes": ["No moments survive from a start with parallel spins."]}, "run_times": {"relaxation_and_ground_state": ["The learned potential PET-MAD, first guess at the structure, which DFT may not use (16 atoms): 10 s on 4 vCPUs (Intel Xeon).", "r²SCAN single point, 2 runs (16 atoms): 15 s (60 k-points, light settings) and 20 s (16 k-points, spin-polarised) on 4 vCPUs (AMD EPYC).", "r²SCAN single point, 2 runs (16 atoms): 16 s (60 k-points, spin-polarised, light settings) and 23 s (180 k-points) on 16 vCPUs (Intel Xeon).", "r²SCAN relaxation (16 atoms, 96 k-points, 5 steps): 40 s on 16 vCPUs (Intel Xeon).", "r²SCAN single point with band energies (16 atoms, 96 k-points, bands at 109 k-points): 69 s on 16 vCPUs (Intel Xeon).", "r²SCAN single point with density of states (16 atoms, 48 k-points, 384-point k-mesh for the density of states): 39 s on 16 vCPUs (Intel Xeon).", "r²SCAN+SOC single point with density of states (16 atoms, 48 k-points, 384-point k-mesh for the density of states): 1.8 min on 16 vCPUs (Intel Xeon).", "Together these used 81 vCPU-minutes."]}}